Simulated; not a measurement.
{"material": "amorphous B₄₁Zn₃₀Si₂₉ oxide", "family": "silicate glasses and oxynitrides", "design": {"base": "B", "second": "Zn", "second_percent": 30, "third": "Si", "third_percent": 29, "fourth": null, "fourth_percent": 0, "nitrogen": 0}, "nominal_atomic_percent": {"B": 16.43, "O": 59.92, "Si": 11.62, "Zn": 12.02}, "method": "The learned potential PET-MAD-S 1.6 cooled 6 melts of about 98 atoms (starting temperature 3400 to 4100 K) at 94 to 110 K/ps, with its pressure corrected to DFT's, to 45% of their starting temperature, and then to 300 K in a few ps. r²SCAN+rVV10 then relaxed each glass's atoms and volume at 0 K. Springs kept the hot anions from pairing. So fast a quench leaves more disorder than a real glass has, and the composition may really crystallise or unmix. VASP then calculated the cells in r²SCAN+rVV10 at one k-point, without spin. A cell counts as relaxed if no force is over 0.15 eV/Å. A learned potential proposes how the ions follow a strain or a field, and directions in which it slides are pinned. That can leave one cell's modulus a fifth too high. The moduli are Voigt's averages, an upper bound. Neighbours are counted within 1.32 times the cation's usual distance to its three nearest anions, and their means are over the cations. The mean bond length averages each kind of bond's median. The formation energy is from the elements' crystals and molecules, whose runs had their own cutoff and k-meshes, with no correction. The electrons' responses are plain r²SCAN's. The spectrum is of independent electrons on a finer mesh, with the empty bands raised by HSE06's shift. Tauc's line is fitted where α is 30,000 to 200,000 per cm, and no gap is given where it ends well below the cells' lowest transitions. The index is at 633 nm, from ε∞ in a finite field, with that spectrum's dispersion.", "check_against_measurements": {"summary": "Against measurements on dense films and bulk glasses of oxides and oxynitrides, this method's mean error, and its root-mean-square error in a change, were: density 1% low and 5% (45 cases); Young's modulus 18% low and 21% (29 cases); index 1% high and 3% (34 cases); dielectric constant κ 3% low and 37% (76 cases); Tauc gap 13% low and 23% (31 cases, and 1 with no value). Over amorphous materials of all sorts, they were 1% high and 2% for 50 bond lengths, and 1% high and 13% for 53 coordination numbers. No formation energy or thermal conductivity was compared.", "properties": {"density": {"bar": "met", "least_change_taken_as_resolved": "12%"}, "Young's modulus": {"bar": "missed, with an error in a change of 21% (23% among films), against a bar of 11% and 64% for predicting no change", "least_change_taken_as_resolved": "26%"}, "refractive index": {"bar": "missed, with an error in a change of 4.1% among films, against a bar of 3.5% and 19% for predicting no change", "least_change_taken_as_resolved": "7%"}, "dielectric constant κ": {"bar": "missed, with an error in a change of 37% (45% among films), against a bar of 15% and 90% for predicting no change", "least_change_taken_as_resolved": "57%"}, "Tauc gap": {"bar": "missed, with an error in a change of 23%, against a bar of 9% and 39% for predicting no change", "least_change_taken_as_resolved": "26%"}, "mean bond length": {"bar": "missed, with an error in a change of 2.7% among films, against a bar of 2% and 22% for predicting no change", "least_change_taken_as_resolved": "4%"}, "mean coordination number": {"bar": "missed, with an error in a change of 13% (15% among films), against a bar of 10% and 69% for predicting no change", "least_change_taken_as_resolved": "17%"}}}, "density_g_per_cm3": {"mean": 2.987, "standard_error": 0.038, "cells": 6}, "youngs_modulus_gpa": {"mean": 52.387, "standard_error": 2.246, "cells": 6}, "refractive_index": {"mean": 1.593, "standard_error": 0.012, "cells": 4}, "static_dielectric_constant": {"mean": 6.076, "standard_error": 0.443, "cells": 4}, "tauc_gap_ev": {"mean": 4.912, "standard_error": 0.131, "cells": 4}, "mean_coordination": {"mean": 3.689, "standard_error": 0.024, "cells": 6}, "mean_bond_length_angstrom": {"mean": 1.66, "standard_error": 0.004, "cells": 6}, "formation_energy_ev_per_atom": {"mean": -2.428, "standard_error": 0.009, "cells": 6}, "reuss_lower_bound_on_youngs_modulus_gpa": 40.561, "neighbours": {"B": {"O": {"number": 3.104, "median_distance_angstrom": 1.376}}, "O": {"B": {"number": 0.849, "median_distance_angstrom": 1.376}, "Si": {"number": 0.778, "median_distance_angstrom": 1.623}, "Zn": {"number": 0.843, "median_distance_angstrom": 1.981}}, "Si": {"O": {"number": 4.015, "median_distance_angstrom": 1.623}}, "Zn": {"O": {"number": 4.169, "median_distance_angstrom": 1.981}}}, "spectrum": {"note": "Near and below the gap it includes the defect states that so fast a quench leaves.", "photon_energy_ev": [3.9, 4.4, 4.9, 5.4, 5.9, 6.4, 6.9, 7.4, 7.9], "epsilon_2": [0.0, 0.0, 0.003, 0.031, 0.114, 0.224, 0.368, 0.479, 0.599]}, "notes_on_the_results": {"remarks": ["HSE06's highest filled and lowest empty levels at Γ, which may be a defect's, lie 5.00, 4.81, 4.94, 5.12 eV apart in the cells. It puts the six levels on each side of the gap 1.33 eV further apart, on average, than r²SCAN does.", "Tauc's line is fitted to the cells' mean r²SCAN spectrum of independent electrons, raised by that much, where α is 30,000 to 200,000 cm⁻¹. α first reaches 10,000 cm⁻¹ at 5.60 eV and 100,000 cm⁻¹ at 7.45 eV.", "The cells' own indices are 1.566, 1.619, 1.582, 1.607, and those cells' mean density is 2.981 g/cm³."]}, "run_times": ["melt and quench on the learned potential PET-MAD-S 1.6 (with VASP's single points, to correct its pressure), 6 runs (97 to 100 atoms): 10,040 to 10,697 s each on 4 vCPUs (AMD EPYC).", "r²SCAN+rVV10 relaxation in VASP, 6 runs (97 to 100 atoms): 434 to 1,810 s each on 16 vCPUs (AMD EPYC, Intel Xeon).", "r²SCAN response to a field in VASP, 4 runs (97 to 100 atoms): 1,253 to 1,657 s each on 16 vCPUs (AMD EPYC).", "r²SCAN response to a field in VASP (again, by damped steps, as the Born charges had missed their sum rule) (100 atoms): 1,908 s on 16 vCPUs (AMD EPYC).", "r²SCAN+rVV10 force constants in VASP, 4 runs (97 to 100 atoms): 916 to 1,217 s each on 16 vCPUs (AMD EPYC, Intel Xeon).", "r²SCAN+rVV10 elastic constants in VASP, 6 runs (97 to 100 atoms): 1,823 to 2,943 s each on 16 vCPUs (AMD EPYC).", "HSE06 levels in VASP, 4 runs (97 to 100 atoms): 165 to 294 s each on 16 vCPUs (AMD EPYC).", "r²SCAN optical spectrum in VASP, 4 runs (97 to 100 atoms): 730 to 1,211 s each on 16 vCPUs (AMD EPYC)."]}